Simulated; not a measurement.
{"formula": "Ba2BiInSe5", "space_group": "Cmc2_1", "property": "point defect", "of": {"defect": "interstitial H"}, "method": {"name": "r²SCAN+rVV10 supercell at one k-point, searched from several starting structures in PBEsol, corrected for its size, and set against HSE06's band edges", "program": "VASP 6.6.1, with our DFT code for the band edges and the permittivity, and pydefect 0.10.1 for the correction", "known_error": "Hydrogen's levels were 0.07 eV from measured ones on average in eight semiconductors; formation energies were 0.5 eV off for Schottky and Frenkel pairs, nearly all in halides, and a like calculation of neutral oxygen vacancies was 0.8 eV off."}, "notes": ["Charges from +1 to −1 were calculated, in a supercell of 54 atoms whose images lie 11.5 Å apart. There, at one mean-value k-point, away from Γ, VASP relaxed eleven defect structures with PBEsol, and then, with r²SCAN+rVV10, the best at each charge that the defect held. A relaxation stops, often at its first step in the second functional, once it is predicted to gain under 4 meV more in the first or 8 meV in the second, and that gain is counted. One that runs out of steps may have up to 50 meV left. The size correction (after Kumagai and Oba) uses a static permittivity of 16 to 37 by axis.", "H₂ is taken as no richer than at 1000 K and 1 bar, and all else is at 0 K.", "Only its likeliest places were calculated, so a lower one may have been missed. Only the nearest neighbours are listed, so longer bonds may be left out."], "caution": "The crystal's structure or ground state is in some doubt; see the notes after the results.", "structure": {"cell": {"a": 4.325, "b": 19.093, "c": 13.23}, "sites": [["Ba", "4a", 0, 0.1134, 0], ["Ba", "4a", 0, 0.129, 0.3735], ["Bi", "4a", 0, 0.2163, 0.6632], ["In", "4a", 0, 0.442, 0.2438], ["Se", "4a", 0, 0.045, 0.6322], ["Se", "4a", 0, 0.2847, 0.0177], ["Se", "4a", 0, 0.3125, 0.32], ["Se", "4a", 0, 0.3585, 0.6843], ["Se", "4a", 0, 0.4957, 0.914]], "relaxed_in": "r²SCAN+rVV10", "starting_structure": "a measured one from the Crystallography Open Database"}, "values": {"host_band_gap_eV": 1.78, "stable_charges": [1, -1], "transition_levels": [{"charges": "+1/-1", "above_valence_band_eV": 1.39, "below_conduction_band_eV": 0.39}], "formation_energy_with_fermi_level_at_valence_band_top_eV": {"+1": 0.46, "-1": 3.25}, "formation_energy_with_fermi_level_in_mid_gap_eV": 1.35, "growth_for_these_energies": {"favours_the_defect": "most", "chemical_potentials_from_elements_at_0_K_eV": {"H": -0.71}, "in_equilibrium_with": ["H₂ gas at 1000 K and 1 bar"]}}, "ground_state": {"method": "r²SCAN+rVV10", "program": "our DFT code", "energy_above_hull_meV_per_atom": 0, "magnetic_order": "none"}, "notes_on_the_results": {"notes": ["Aligned by the mean electrostatic potential, HSE06's valence-band top lies 0.20 eV below r²SCAN+rVV10's, and its conduction-band bottom 0.18 eV above r²SCAN+rVV10's, whose gap is 1.40 eV with the supercell's settings. These values leave out spin–orbit coupling, which narrows the ground state's gap by 0.10 eV. Unless it is said below, a deep level stays put while those edges move, so its depth changes by that edge's shift.", "The level (+1/−1) takes more than one electron at once (negative U), and there the charge 0 lies 0.38 eV higher by a hydrogen-like estimate.", "At a charge of +1, it has 1 Se at 1.51 Å. At a charge of −1, it has 1 Bi at 1.91 Å.", "The remaining notes are on the crystal's structure and ground state.", "Spin–orbit coupling narrows the gap in r²SCAN+rVV10 little, if at all. In our tests on such compounds of Pb, Bi or Po, that gap was typically 20 to 30% narrower than HSE06's, which may itself be too wide."]}, "run_times": {"this_property": ["Our DFT code, r²SCAN single point, 2 runs (18 atoms): 53 s (20 k-points) and 2.5 min (80 k-points) on 4 vCPUs (Intel Xeon).", "Our DFT code, r²SCAN single point with band energies (18 atoms, 20 k-points, bands at 48 k-points): 37 s on 16 vCPUs (AMD EPYC).", "Our DFT code, r²SCAN single point with band energies, 3 runs (18 atoms): from 70 s (20 k-points, bands at 6 k-points) to 82 s (60 k-points, bands at 4 k-points) on 4 vCPUs (Intel Xeon), summing to 3.9 min.", "Our DFT code, HSE06 single point with band energies (18 atoms, 24 k-points, bands at 1 k-point): 3.5 min on 32 vCPUs (AMD EPYC).", "Our DFT code, r²SCAN DFPT Γ-point phonons, permittivity and Born charges with their ground state (18 atoms, 40 k-points, further k-points of its own for the field's response): 18 min on 4 vCPUs (Intel Xeon 6975P-C).", "pydefect, finite-size charge corrections, 11 runs: 3 to 4 s each on 4 vCPUs (AMD EPYC), summing to 35 s.", "Its runs, timed or not, include those on the perfect crystal, and any on an element, but not those behind its hull of competing phases."]}}